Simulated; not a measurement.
{"formula": "Ag3CrF7", "space_group": "Cmmm", "property": "magnetic ordering temperature, exchange couplings and magnons", "method": {"name": "r²SCAN linear response, with a classical Monte Carlo", "program": "The DFT code and UppASD 6.0.2"}, "notes": ["The spins are turned slightly, with all the electrons free to relax, and the energy is mapped on E = −Σ J e·e over pairs of unit vectors, so a positive J favours parallel spins.", "The response leaves out the U with which the crystal was relaxed.", "The Curie–Weiss temperature is much rougher than an ordering temperature, and can have the wrong sign where couplings compete.", "A coupling's neighbours are the number of such pairs that an atom of its first site has, on average.", "An element's sites are numbered as they come in the structure.", "The remaining notes are on the crystal's structure and ground state.", "r²SCAN+U can choose the wrong magnetic order, or give one to a crystal that really has none."], "caution": "Some of these results are doubtful; see the notes after them.", "values": {"curie_temperature_K": 48, "mean_field_temperature_K": 56, "curie_weiss_temperature_K": 56, "model_keeps_the_order": true, "magnon_bandwidth_meV": 27, "mean_spins_with_what_they_induce_μB": {"Cr": 2.0}, "chief_couplings": [{"pair": "Cr–Cr", "distance_Å": 3.86, "neighbours": 2, "J_meV": -2.27}, {"pair": "Cr–Cr", "distance_Å": 6.52, "neighbours": 4, "J_meV": 1.04}, {"pair": "Cr–Cr", "distance_Å": 7.43, "neighbours": 2, "J_meV": 0.98}, {"pair": "Cr–Cr", "distance_Å": 7.58, "neighbours": 8, "J_meV": 1.01}, {"pair": "Cr–Cr", "distance_Å": 8.37, "neighbours": 4, "J_meV": 0.45}, {"pair": "Cr–Cr", "distance_Å": 10.1, "neighbours": 8, "J_meV": 0.05}, {"pair": "Cr–Cr", "distance_Å": 10.71, "neighbours": 2, "J_meV": 0.14}, {"pair": "Cr–Cr", "distance_Å": 10.71, "neighbours": 4, "J_meV": 0.03}]}, "structure": {"cell": {"a": 7.428, "b": 10.723, "c": 3.857}, "sites": [["Ag", "2a", 0, 0, 0], ["Ag", "4f", 0.25, 0.25, 0.5], ["Cr", "2b", 0.5, 0, 0], ["F", "2c", 0.5, 0, 0.5], ["F", "4j", 0, 0.1434, 0.5], ["F", "8p", 0.1831, 0.3769, 0]], "relaxed_in": "r²SCAN+U (U = 1 eV on Cr)", "starting_structure": "a guess, made by putting other elements into another crystal's structure, and relaxing or resizing it with learned potentials"}, "ground_state": {"method": "r²SCAN+U", "program": "dft", "energy_above_hull_meV_per_atom": 0, "magnetic_order": "ferrimagnetic"}, "notes_on_the_results": {"notes": ["An oxide or a halide without a gap is often a false metal, whose couplings can be far from the real crystal's.", "In this calculation it is a metal. The moments on Ag2 (0.28 μB) and F2 (0.10 μB) count as induced, and not as spins. Induced moments are by Hirshfeld's partitioning.", "All of one atom's couplings add up to: Cr +14.6 meV. The model fades them out between 12 and 24 Å, and each sum is of the faded ones, though the chief couplings are given whole.", "In the model this order is stable against every small turn, so no spiral, canting or other order lies lower.", "The magnons are from linear spin-wave theory without anisotropy, and the stiffness D of ħω = Dq² is 185 meV Å², the geometric mean of three principal values that run from 78 to 290. That is an exchange stiffness A of 0.96 pJ/m. But the long waves depend too much on distant couplings for that to be given as a value. The higher magnons would be broadened by the electrons' spin flips.", "The response is on a k-mesh of 686 points, with a smearing of 0.1 eV.", "A metal's distant couplings converge slowly. In our test on 142 metals of up to 16 atoms, by the force theorem, a k-mesh 1.5 times as fine, with the couplings faded out by 36 Å, changed the mean-field temperature by a median 1%. It changed those stiffnesses and magnon speeds that we would give as values by a median 3%, and one in ten by over 14%, and it reversed the order's stability against small turns in 9 of the metals.", "The remaining notes are on the crystal's structure and ground state.", "The ground state's Fermi level lies about 0.4 eV below a gap of about 1.6 eV, with 1 hole between them for every 11 atoms.", "The crystal comes out as a metal with its U, which suits insulators: a U favours moments, and an order of charges or orbitals that would open a gap can be missed."]}, "run_times": {"this_property": ["r²SCAN single point (11 atoms, 96 k-points, spin-polarised, light settings): 22 s on 4 vCPUs (AMD EPYC).", "r²SCAN single point with exchange couplings (11 atoms, 686 k-points, spin-polarised): 6.6 min on 8 vCPUs (Intel Xeon).", "UppASD, classical Heisenberg Monte Carlo temperature scan with the model's ground state and spin waves (1 spin and 187 couplings per cell, supercells of some thousands of spins): 2.5 min on 2 vCPUs (Intel Xeon).", "Together these used 59 vCPU-minutes."]}}